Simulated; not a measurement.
{"formula": "C10H22Cl2N2O4", "space_group": "P-1", "property": "Bader charges", "method": {"name": "r²SCAN+rVV10, with Bader's analysis of the density", "program": "our DFT code", "known_error": "In our tests on over 100 crystals, our DFT code's and VASP's mean charges of an element differed by 0.01 e in the median, and by about 0.3 e at most, in perchlorates, where our DFT code's match a calculation with all the electrons."}, "notes": ["Sites are numbered by element in the order of the structure's list, and are given only where an element's atoms differ by 0.05 e or more.", "A Bader charge is not an oxidation state: in a salt it's usually smaller, and in an alloy it also counts how the atoms share the space.", "Our own script averages the atoms' charges, and gives any maximum of the density on a bond between two like atoms of a non-metal or metalloid to those atoms.", "The remaining notes are on the crystal's structure and ground state.", "In a crystal of molecules, the gap in r²SCAN+rVV10 was typically 35 to 45% narrower than by G₀W₀ in our tests."], "values": {"mean_charges_e": {"C": 0.44, "H": 0.17, "O": -1.28, "N": -1.17, "Cl": -0.31}, "charges_of_unlike_sites_e": {"C1": 0.06, "C2": 1.8, "C3": 0.3, "C4": 0.02, "C5": 0.03, "H1": 0.09, "H2": 0.1, "H3": 0.03, "H4": 0.51, "H5": 0.49, "H6": -0.01, "H7": 0.08, "H8": 0.0, "H9": 0.53, "H10": 0.02, "H11": 0.01}, "mean_basin_volumes_Å3": {"C": 7.6, "H": 5.7, "O": 16.7, "N": 13.2, "Cl": 32.4}}, "structure": {"cell": {"a": 6.652, "b": 7.223, "c": 8.219, "alpha": 94.65, "beta": 94.6, "gamma": 111.2}, "sites": [["C", "2i", 0.0035, 0.4776, 0.267], ["C", "2i", 0.1447, 0.6389, 0.8884], ["C", "2i", 0.2646, 0.1525, 0.7721], ["C", "2i", 0.4285, 0.0681, 0.7153], ["C", "2i", 0.4208, 0.0457, 0.5293], ["H", "2i", 0.094, 0.5316, 0.6314], ["H", "2i", 0.079, 0.6332, 0.2452], ["H", "2i", 0.0987, 0.0532, 0.725], ["H", "2i", 0.1693, 0.2338, 0.9953], ["H", "2i", 0.2427, 0.036, 0.9929], ["H", "2i", 0.2553, 0.9525, 0.4737], ["H", "2i", 0.2952, 0.3001, 0.7334], ["H", "2i", 0.3992, 0.9225, 0.7596], ["H", "2i", 0.4375, 0.2688, 1.0042], ["H", "2i", 0.4092, 0.8331, 0.2283], ["H", "2i", 0.4573, 0.1926, 0.4858], ["O", "2i", 0.0989, 0.766, 0.9753], ["O", "2i", 0.3057, 0.59, 0.9138], ["N", "2i", 0.2802, 0.1759, 0.9545], ["Cl", "2i", 0.2182, 0.3939, 0.3295]], "relaxed_in": "r²SCAN+rVV10", "starting_structure": "a measured one from the Crystallography Open Database"}, "ground_state": {"method": "r²SCAN+rVV10", "program": "our DFT code", "energy_above_hull_meV_per_atom": 153, "magnetic_order": "none"}, "run_times": {"this_property": ["Our DFT code, r²SCAN+rVV10 single point with Bader charges (40 atoms, 120 k-points): 44 s on 16 vCPUs (Intel Xeon)."]}}